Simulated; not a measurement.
{"title": "Diffusion of Ag through hexagonal VN, by V vacancies", "series": ["Ag in conducting nitrides, on a metal's site", "Guests in hexagonal VN, on the V site"], "method": "Plane-wave PAW DFT in our DFT code, in a neutral periodic cell of the ideal crystal, of fixed size, at 0 K, with no zero-point energy or spin–orbit coupling. The learned potential PET-OMat-S 1.0 proposed starting structures, and gives none of the values. r²SCAN relaxed them with quicker settings: a 2×2×2 k-mesh, a smearing of 0.2 eV, coarser grids, larger cores for a host's late metals, and plane waves that fade out around 390 eV. r²SCAN's energies are single points at those structures, on a 6×6×6 mesh (interpolated from a coarser one) with that cutoff at 510 eV and a search for lower electronic and magnetic states, and are extrapolated from a smearing of 0.1 eV to none. PBEsol, RPBE and optB86b-vdW gave single points on the coarse mesh, with spin only where r²SCAN has moments and with those structures stretched to each one's own lattice, and take r²SCAN's correction for the mesh. ", "search": "The potential found 10 forms and tried 34 paths between them. r²SCAN then made 7 relaxations, screened the saddles that could matter by single points, and made 6 climbing-image elastic bands, from bent starts. No saddle's vibrations were calculated. The search allows one vacancy, within 4.8 Å of the guest, and at most one host atom on a wrong site, so it leaves out clusters of vacancies. This is diffusion through the perfect lattice, while in a real film grain boundaries are often much faster.", "definitions": "The migration barrier is the highest saddle of the lowest path found on which the guest can travel without end, over the defect's lowest form. The pair has to travel as a whole, so the vacancy must also get round the guest, or leave it and come back. A binding energy is positive where the two attract. The activation energies are the highest saddle over the lone guest on its site, with and without the cost of making the vacancy, and hold at low temperature while few guests are paired. But where a vacancy costs less than the binding energy, most guests on these sites are paired in equilibrium, so the one with equilibrium vacancies counts from the pair, and equals the migration barrier. Clusters aren't allowed for. A guest that prefers another sort of site has to pay that difference too. A removed host atom goes to a reservoir at either of two limits. Each is where the host meets that pure element (body-centred cubic V; N₂ gas) or, if that comes first, where the other element's vacancies cost nothing. Each method has its own limits, which are named as in r²SCAN. These are outer bounds, which ignore antisites, the host's other compounds and any that the guest would form. A relaxation volume is by how much the defect would swell the crystal at a fixed shape (which the bulk modulus also assumes), and directions are on the conventional cell's three axes.", "known_errors": "Against measurements, the main method's activation energies with equilibrium vacancies, taken at a pure element's chemical potential or midway between the two and not at these records' narrower limits, were 51% off on average (2.25 eV, and at worst 101% too high, for Mo in MoSi₂) for 10 cases in TiC, ZrC, NbC, NiAl, MoSi₂, TiSi₂, CoSi₂ and TiN, and 9 were too high. That misses our mark for the values. The other functionals erred alike. The cell's size and the search's limits explain a part. The rest, which wasn't tested, is probably that real samples are off stoichiometry, and diffuse by clusters of defects or along boundaries. So diffusion in a real film may be many decades faster. The barrier wasn't checked apart from the other terms. In tests, a final mesh 1.6 times as dense moved 9 barriers by 0.01 eV on average (0.4% of their size, and 0.03 eV at most), and 21 vacancies' formation energies by 0.03 eV on average (1.4% of their size, and 0.13 eV at most). Cells of twice the size moved 14 barriers by 0.09 eV on average (3.0% of their size, and 0.39 eV at most), and 12 vacancies' formation energies by 0.07 eV on average (2.3% of their size, and 0.29 eV at most). VASP in our DFT code's place moved 7 barriers by 0.01 eV on average (0.3% of their size, and 0.02 eV at most), and 4 vacancies' formation energies by 0.01 eV on average (0.3% of their size, and 0.02 eV at most). The search can miss a lower path or form. Of 53 routes that a test searched again, twice as hard and with other potentials, 4 ended with a saddle or a resting form over 0.1 eV lower, and 2 with one that much higher, by up to 23% of the barrier. Binding energies are less sure in proportion. The denser mesh moved 7 of them by 0.03 eV on average (9% of their size, and 0.06 eV at most), and the larger cells moved 10 by 0.04 eV (10%, and 0.14 eV at most).", "doubts": ["Some of these results are doubtful; see the notes after them."], "host": {"name": "hexagonal VN", "structure": "WC type", "space_group": "P-6m2 (187)", "r²SCAN lattice constants, Å": [2.728, 2.728, 2.633], "r²SCAN bulk modulus, GPa": 359, "supercell": "128 sites, at least 10.53 Å from their images", "formation energy, eV per atom": {"r²SCAN": -1.35, "PBEsol": -1.38, "RPBE": -0.97, "optB86b-vdW": -1.37}, "r²SCAN mean Bader charges, e": {"V": 1.49, "N": -1.49}, "r²SCAN chemical potentials, in eV from the pure elements'": {"V-rich": {"V": 0.0, "N": -2.71}, "N-rich": {"V": -2.71, "N": 0.0}}}, "values": {"migration barrier, eV": {"r²SCAN": 2.59, "PBEsol": 2.87, "RPBE": 2.58, "optB86b-vdW": 2.75}, "vacancy's formation energy, eV": {"against pure V": {"r²SCAN": 4.66, "PBEsol": 4.79, "RPBE": 4.03, "optB86b-vdW": 4.69}, "V-rich": {"r²SCAN": 4.66, "PBEsol": 4.79, "RPBE": 4.03, "optB86b-vdW": 4.69}, "N-rich": {"r²SCAN": 1.95, "PBEsol": 2.03, "RPBE": 2.08, "optB86b-vdW": 1.96}}, "activation energy with equilibrium vacancies, eV": {"V-rich": {"r²SCAN": 6.8, "PBEsol": 7.26, "RPBE": 6.21, "optB86b-vdW": 7.03}, "N-rich": {"r²SCAN": 4.09, "PBEsol": 4.5, "RPBE": 4.26, "optB86b-vdW": 4.3}}, "binding energy of the lowest pair, eV": {"r²SCAN": 0.45, "PBEsol": 0.4, "RPBE": 0.4, "optB86b-vdW": 0.41}, "activation energy at a fixed concentration of vacancies, eV": {"r²SCAN": 2.14, "PBEsol": 2.46, "RPBE": 2.18, "optB86b-vdW": 2.34}, "r²SCAN binding energy of a pair 4.72 Å apart, partly with the quicker settings, eV": -0.04, "the path's highest hop that moves the guest": {"in which": "the guest moves 2.58 Å", "its top over the lowest pair, eV": {"r²SCAN": 1.63, "PBEsol": 1.82, "RPBE": 1.57, "optB86b-vdW": 1.73}}, "directions": "That barrier is for travel within the (0 0 1) plane or any equivalent. A vacancy that goes further than 4.8 Å from the guest wasn't tried, and might open more directions at that barrier.", "migration barrier in all three dimensions (an upper bound), eV": {"r²SCAN": 2.85, "PBEsol": 3.03, "RPBE": 2.75, "optB86b-vdW": 2.92}, "agreement": "r²SCAN, PBEsol, RPBE and optB86b-vdW put the migration barrier from 2.58 to 2.87 eV, a spread of 11% of r²SCAN's value."}, "rates": {"about": "Each is log₁₀ of a rate in s⁻¹, as ν exp(−E/kT) with that functional's energy. ν is 5.9 THz, the frequency in a sine-shaped well of the limiting hop's r²SCAN height, length and mass. That leaves out the entropy and the number of equivalent hops, which can add two or more decades, and an error of 0.1 eV is 0.75 decades at 400 °C.", "one pair's passages over the highest saddle": {"100 °C": {"r²SCAN": -22.3, "PBEsol": -25.9, "RPBE": -22.1, "optB86b-vdW": -24.3}, "400 °C": {"r²SCAN": -6.6, "PBEsol": -8.7, "RPBE": -6.6, "optB86b-vdW": -7.8}, "800 °C": {"r²SCAN": 0.6, "PBEsol": -0.7, "RPBE": 0.7, "optB86b-vdW": -0.1}}}, "the lowest form, in r²SCAN": {"form": "The guest is on a site of V, 0.07 Å from its centre. Empty site: V (2.7 Å from the guest).", "guest's nearest atoms' distances, Å": {"N": [2.18, 2.18, 2.23, 2.23, 2.27, 2.27], "V": [2.61, 2.61, 2.65, 2.72, 2.78, 2.78, 2.81]}, "guest's Bader charge, e": 0.52, "guest's Bader volume, Å³": 12.5, "guest's moment, μB": 0.0, "relaxation volume, Å³": 4.3, "atoms around the guest (x y z from it, Å)": "N 1.35 -0.90 1.46; N 1.35 -0.90 -1.46; N -0.06 1.72 -1.41; N -0.06 1.72 1.41; N -1.56 -0.86 -1.41; N -1.56 -0.86 1.41; V -0.08 -0.01 2.61; V -0.08 -0.01 -2.61; V 1.32 -2.30 0.00; V 1.31 2.38 0.00; V -1.41 2.39 0.00; V -1.46 -2.36 0.00; V -2.81 -0.03 0.00; N -0.07 -3.15 -1.31; N -0.07 -3.15 1.31; N 2.64 1.66 -1.37; N 2.64 1.66 1.37; N -2.79 1.57 1.31; N -2.79 1.57 -1.31"}, "the highest saddle, in r²SCAN": {"on a hop in which": "an atom of V moves 2.68 Å", "that atom's nearest atoms' distances, Å": {"N": [1.85, 1.85, 2.16, 2.17, 2.37, 2.38], "V": [2.23]}, "guest's nearest atoms' distances, Å": {"N": [2.18, 2.18, 2.23, 2.23, 2.27, 2.27], "V": [2.62, 2.62, 2.66, 2.72, 2.78, 2.79, 2.79]}, "guest's Bader charge, e": 0.52, "guest's Bader volume, Å³": 12.4, "guest's moment, μB": 0.02, "relaxation volume, Å³": 7.3, "atoms around the guest (x y z from it, Å)": "N 1.33 -0.90 1.48; N 1.33 -0.90 -1.48; N -0.09 1.73 -1.41; N -0.10 1.73 1.41; N -1.55 -0.87 -1.41; N -1.55 -0.87 1.41; V -0.09 -0.01 -2.62; V -0.09 -0.01 2.62; V 1.31 -2.32 0.00; V 1.25 2.42 0.00; V -2.78 -0.04 0.00; V -1.46 -2.38 0.00; V -1.44 2.39 0.00; N 2.56 1.61 -1.39; N 2.55 1.61 1.39; N -0.07 -3.15 1.30; N -0.07 -3.15 -1.30; N -2.80 1.57 -1.30; N -2.80 1.57 1.30"}, "path": {"about": "Energies here are r²SCAN's with the quicker settings, over form A, which is the lowest with the final ones. These hops can be repeated without end, and each round advances the guest by 2.36 Å along [1 -1 0] on average.", "forms": {"A": {"energy, eV": 0.0, "form": "The guest is on a site of V, 0.07 Å from its centre. Empty site: V (2.7 Å from the guest)."}, "B": {"energy, eV": 0.65, "form": "The guest is on a site of V, 0.01 Å from its centre. Empty site: V (4.7 Å from the guest)."}}, "hops": [{"from": "A", "to": "B", "in which": "an atom of V moves 2.68 Å", "top, eV": 2.67}, {"from": "B", "to": "A", "in which": "an atom of V moves 2.68 Å", "top, eV": 2.67}, {"from": "A", "to": "A", "in which": "an atom of V moves 2.59 Å", "top, eV": 1.98}, {"from": "A", "to": "A", "in which": "the guest moves 2.58 Å", "top, eV": 1.63}]}, "notes_on_the_results": {"doubts": ["The final run for the highest saddle fell 0.12 eV into another electronic or magnetic state, and the atoms weren't relaxed again.", "The final run for another saddle fell 0.11 eV into another electronic or magnetic state, and the atoms weren't relaxed again."]}, "run_times": ["r²SCAN relaxation of the perfect supercell, in our DFT code (128 atoms): 50 s on 16 vCPUs (AMD EPYC).", "r²SCAN single points at the full cutoff, on the fine mesh with a search for lower electronic states, and on the coarse mesh, in our DFT code, 7 runs (127 to 128 atoms): 379 to 2,835 s each on 32 vCPUs (AMD EPYC, Intel Xeon).", "single points in PBEsol, RPBE, optB86b-vdW, in our DFT code, 4 runs (127 to 128 atoms): 97 to 7,668 s each on 8 vCPUs (AMD EPYC, AMD EPYC 9755).", "relaxations of a reference crystal or molecule in each functional, in our DFT code, 8 runs (1 to 2 atoms): 8 to 26 s each on 8 vCPUs (AMD EPYC).", "a search for forms and paths with the learned potential PET-OMat-S 1.0, which only proposes structures (127 atoms): 518 s on 8 vCPUs (AMD EPYC).", "a stretch of the search for the lowest path, which is many r²SCAN relaxations and elastic bands, in our DFT code (127 atoms): 2,124 s on 16 vCPUs (AMD EPYC).", "single points in HSE06, in our DFT code (127 atoms): 146 s on one H100.", "a search for single sites' forms with the learned potential PET-OMat-S 1.0, which only proposes structures, 2 runs (127 to 128 atoms): 58 to 734 s each on 4 vCPUs (AMD EPYC, Intel Xeon).", "r²SCAN relaxations of one site, in our DFT code, 2 runs (127 to 128 atoms): 66 to 113 s each on 8 vCPUs (AMD EPYC, Intel Xeon)."]}